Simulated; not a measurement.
{"formula": "TaNb2Mo2", "space_group": "Cmcm", "property": "optical response and colour of a metal", "method": {"name": "r²SCAN", "program": "dft", "known_error": "In our tests on 21 metals, its reflectance near 633 nm missed the measured one by 4 percentage points in the median, but by 19 to 28 in copper, TiN and AuAl₂, and in an earlier test by 38 in VN."}, "notes": ["The spectrum is that of independent particles, without local fields or spin–orbit coupling. The free electrons' damping isn't calculated, but taken as 0.1 eV. The transitions between bands are smeared by 0.1 eV, and their lifetimes, which would smooth peaks and dips, are left out.", "A reflectance is a flat surface's at normal incidence, and the colour is that of its mirror reflection in daylight. They and ε are means over polarisations. The film is free-standing and has that mean ε, and the sunlight is AM1.5G. The sphere is far smaller than the wavelength, and a value for a range is a mean over photon energy.", "The lowest plasmon is taken as the first energy at which ε₁ rises through zero with an ε₂ under 2, or under 5 if that zero is sharp. The strongest peak of energy loss can lie far higher. Over 8 eV ε₁ often grazes zero, so the plasmon can be many eV wide, and another zero could have counted. Its energy hasn't been tested against measurement."], "values": {"unscreened_plasma_energy_of_free_electrons_eV": 7.03, "least_unscreened_plasma_energy_over_polarisations_eV": 6.42, "polarisation_of_plasmon_and_onset": "along a", "lowest_plasmon_eV": 10.91, "interband_onset_eV": null, "reflectance_percent": {"450 nm": 57, "550 nm": 57, "633 nm": 60, "650 nm": 61}, "permittivity_at_633_nm": {"ε1": -4.3, "ε2": 24}, "interband_ε2": {"0.5 eV": 81, "0.75 eV": 40, "1 eV": 24, "1.25 eV": 22, "1.5 eV": 26, "2 eV": 23, "3 eV": 20, "5 eV": 21}, "plasmonic_quality_−ε1/ε2_at_633_nm": 0.18, "colour_CIELAB": {"L*": 80, "a*": 2, "b*": 1, "C*": 2}, "sunlight_absorbed_by_an_opaque_piece_percent": 33, "daylight_through_a_10_nm_film_percent": 19, "width_of_hyperbolic_range_eV": 0.0, "absorption_of_a_small_sphere_in_water_um2_per_um3": {"400 to 700 nm": 12, "700 to 1350 nm": 4.2}, "mean_interband_ε2_from_800_to_2500_nm": 34}, "structure": {"cell": {"a": 3.231, "b": 22.775, "c": 4.597}, "sites": [["Ta", "4c", 0, 0.1471, 0.25], ["Nb", "4c", 0, 0.7534, 0.25], ["Nb", "4c", 0, 0.9503, 0.25], ["Mo", "4c", 0, 0.3508, 0.25], ["Mo", "4c", 0, 0.5492, 0.25]], "relaxed_in": "r²SCAN", "starting_structure": "a calculated one from the Alexandria database"}, "ground_state": {"method": "r²SCAN", "program": "dft", "energy_above_hull_meV_per_atom": 9, "magnetic_order": "none"}, "notes_on_the_results": {"notes": ["The free electrons' plasma energy is 7.03 eV (7.6 along a, 6.4 along b and 7.0 along c). The plasmon is given for light polarised along a, where the crystal conducts best. That polarisation's ε₁ first rises through zero at 2.40 eV, but with an ε₂ of 21 that is too damped to count as a plasmon. The lowest zero that is sharp, or has little loss, is the plasmon at 10.91 eV.", "Up to 8 eV, the mean ε₂ of the transitions between bands has a local peak of 21 at 4.2 eV. For light polarised along a, the ε₂ of the transitions between bands is already over 1 at 0.3 eV, the lowest energy that is looked at, so no onset is given. A clear window, in which it stays under 1 just above the plasmon, is looked for only where the plasmon lies under 5 eV.", "At 633 nm, depending on the polarisation, it reflects 60% along a, 62% along b and 59% along c, a contrast of 3 points.", "The absorption of a small sphere of it in water has no strong, clear peak between 0.5 and 5 eV, but rises to 26 μm² per μm³ by 5 eV. The sphere's plasmon needs ε₁ near −3.5 and a small ε₂.", "From 2.40 eV to 2.67 eV, ε₁ is negative for one polarisation and positive for another, and that is the widest of several such stretches. But to count as hyperbolic it has to be larger in size than ε₂ in both, and no such range is 0.05 eV wide. Within that stretch it comes nearest at 2.56 eV, where ε is 1.3 + 23i along a, −1.6 + 24i along b and 0.03 + 22i along c."]}, "run_times": {"this_property": ["r²SCAN single point with independent-particle optics (10 atoms, 450 k-points, 101 empty bands, k·p interpolation between the k-points): 78 min on 4 vCPUs (AMD EPYC)."]}}